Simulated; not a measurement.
{"series": "H₂ splitting across the bonds of silicon-rich hydrogenated amorphous silicon nitride (SiN:H) with 13% H", "what_changes": "the bond", "about": "These values are gathered from the members' own records, and the series may have further members that aren't given here. A pair of members is compared in the methods that have both. The methods disagree on it if two put it in opposite orders, each by more than any stated margin, and it's otherwise too close to tell if one is within that margin. Signs are counted likewise. A percentage is null where the mean size is within the margin. Agreement between methods doesn't show that they're right.", "quantities": [{"quantity": "the lowest top over the free gas, in eV", "methods_and_checks": ["Plane-wave PAW DFT in VASP 6.6.1, at Γ, in periodic amorphous cells with no surface, which a learned potential quenched or annealed and DFT relaxed. The learned potential PET-MAD searched the bonds, and r²SCAN+rVV10 repeated a few. The other methods are single points at its structures. A molecule H–Y splits across a bond M–X, to give M–Y and X–H. It reacts, with no second one to help it, and energies have no zero-point term. A top is a path's highest saddle, and its barrier counts from the lowest minimum found before it, inside the film. A lowest value is among the few bonds that DFT repeated, and a typical one is a mean over about three near the potential's median. Energies over the free gas include the strain of making room in a cell of fixed volume, which a surface would spare, and which can outweigh the bonds' own energies in a dense film or for a large molecule. At a metal, Y usually ends among several cations, of which M is only one and needn't be the nearest, so a film's different bonds can give much the same products. In a silicate X may have no second Si, so that the reaction there cuts no bridge between two Si. These reactions missed our thin check against measurements: the lowest energies of reaction were about 1.1 eV (530%) too low, the measured ones lay between our lowest and typical ones, and one of three orders was wrong. In small molecules all four functionals put such tops about 0.2 eV (15%) under CCSD(T)'s, so their agreement doesn't bound the error. A typical value is also unsure by about 0.2 eV (11 to 27%), from the choice of bonds. In films with a metal, a harder search moved values by up to 0.4 eV (about half their size), and a large molecule's typical ones by far more."], "members": [{"member": "Si–H", "r²SCAN+rVV10": 1.8, "r²SCAN": 1.91, "rev-vdW-DF2": 1.83, "PBE0-D3(BJ)": 1.77}, {"member": "Si–N", "r²SCAN+rVV10": 1.21, "r²SCAN": 1.3, "rev-vdW-DF2": 1.32, "PBE0-D3(BJ)": 1.07}, {"member": "Si–Si", "r²SCAN+rVV10": 1.35, "r²SCAN": 1.44, "rev-vdW-DF2": 1.46, "PBE0-D3(BJ)": 1.29}], "agreement": {"margin": 0.1, "all methods": {"on_each_member's_sign": {"agree": 3, "disagree": 0}, "on_each_pair's_order": {"agree": 3, "disagree": 0}}, "r²SCAN against r²SCAN+rVV10": {"on_each_member's_sign": {"agree": 3, "disagree": 0}, "on_each_pair's_order": {"agree": 3, "disagree": 0}, "mean_difference": 0.0967, "mean_absolute_difference_as_percent_of_the_mean_size": 6.7, "mean_absolute_difference_in_changes_between_members_as_percent_of_their_mean_size": 3.4}, "rev-vdW-DF2 against r²SCAN+rVV10": {"on_each_member's_sign": {"agree": 3, "disagree": 0}, "on_each_pair's_order": {"agree": 3, "disagree": 0}, "mean_difference": 0.0833, "mean_absolute_difference_as_percent_of_the_mean_size": 5.7, "mean_absolute_difference_in_changes_between_members_as_percent_of_their_mean_size": 13.6}, "PBE0-D3(BJ) against r²SCAN+rVV10": {"on_each_member's_sign": {"agree": 3, "disagree": 0}, "on_each_pair's_order": {"agree": 3, "disagree": 0}, "mean_difference": -0.0767, "mean_absolute_difference_as_percent_of_the_mean_size": 5.3, "mean_absolute_difference_in_changes_between_members_as_percent_of_their_mean_size": 18.6}}}, {"quantity": "the barrier at the bond with the lowest top, in eV", "methods_and_checks": ["Plane-wave PAW DFT in VASP 6.6.1, at Γ, in periodic amorphous cells with no surface, which a learned potential quenched or annealed and DFT relaxed. The learned potential PET-MAD searched the bonds, and r²SCAN+rVV10 repeated a few. The other methods are single points at its structures. A molecule H–Y splits across a bond M–X, to give M–Y and X–H. It reacts, with no second one to help it, and energies have no zero-point term. A top is a path's highest saddle, and its barrier counts from the lowest minimum found before it, inside the film. A lowest value is among the few bonds that DFT repeated, and a typical one is a mean over about three near the potential's median. Energies over the free gas include the strain of making room in a cell of fixed volume, which a surface would spare, and which can outweigh the bonds' own energies in a dense film or for a large molecule. At a metal, Y usually ends among several cations, of which M is only one and needn't be the nearest, so a film's different bonds can give much the same products. In a silicate X may have no second Si, so that the reaction there cuts no bridge between two Si. These reactions missed our thin check against measurements: the lowest energies of reaction were about 1.1 eV (530%) too low, the measured ones lay between our lowest and typical ones, and one of three orders was wrong. In small molecules all four functionals put such tops about 0.2 eV (15%) under CCSD(T)'s, so their agreement doesn't bound the error. A typical value is also unsure by about 0.2 eV (11 to 27%), from the choice of bonds. In films with a metal, a harder search moved values by up to 0.4 eV (about half their size), and a large molecule's typical ones by far more."], "members": [{"member": "Si–H", "r²SCAN+rVV10": 1.9, "r²SCAN": 1.91, "rev-vdW-DF2": 1.95, "PBE0-D3(BJ)": 1.92}, {"member": "Si–N", "r²SCAN+rVV10": 1.32, "r²SCAN": 1.31, "rev-vdW-DF2": 1.44, "PBE0-D3(BJ)": 1.23}, {"member": "Si–Si", "r²SCAN+rVV10": 1.46, "r²SCAN": 1.45, "rev-vdW-DF2": 1.58, "PBE0-D3(BJ)": 1.46}], "agreement": {"margin": 0.1, "all methods": {"on_each_member's_sign": {"agree": 3, "disagree": 0}, "on_each_pair's_order": {"agree": 3, "disagree": 0}}, "r²SCAN against r²SCAN+rVV10": {"on_each_member's_sign": {"agree": 3, "disagree": 0}, "on_each_pair's_order": {"agree": 3, "disagree": 0}, "mean_difference": -0.00333, "mean_absolute_difference_as_percent_of_the_mean_size": 0.6, "mean_absolute_difference_in_changes_between_members_as_percent_of_their_mean_size": 3.4}, "rev-vdW-DF2 against r²SCAN+rVV10": {"on_each_member's_sign": {"agree": 3, "disagree": 0}, "on_each_pair's_order": {"agree": 3, "disagree": 0}, "mean_difference": 0.0967, "mean_absolute_difference_as_percent_of_the_mean_size": 6.2, "mean_absolute_difference_in_changes_between_members_as_percent_of_their_mean_size": 12.1}, "PBE0-D3(BJ) against r²SCAN+rVV10": {"on_each_member's_sign": {"agree": 3, "disagree": 0}, "on_each_pair's_order": {"agree": 3, "disagree": 0}, "mean_difference": -0.0233, "mean_absolute_difference_as_percent_of_the_mean_size": 2.4, "mean_absolute_difference_in_changes_between_members_as_percent_of_their_mean_size": 19.0}}}, {"quantity": "the lowest energy of reaction, in eV", "methods_and_checks": ["Plane-wave PAW DFT in VASP 6.6.1, at Γ, in periodic amorphous cells with no surface, which a learned potential quenched or annealed and DFT relaxed. The learned potential PET-MAD searched the bonds, and r²SCAN+rVV10 repeated a few. The other methods are single points at its structures. A molecule H–Y splits across a bond M–X, to give M–Y and X–H. It reacts, with no second one to help it, and energies have no zero-point term. A top is a path's highest saddle, and its barrier counts from the lowest minimum found before it, inside the film. A lowest value is among the few bonds that DFT repeated, and a typical one is a mean over about three near the potential's median. Energies over the free gas include the strain of making room in a cell of fixed volume, which a surface would spare, and which can outweigh the bonds' own energies in a dense film or for a large molecule. At a metal, Y usually ends among several cations, of which M is only one and needn't be the nearest, so a film's different bonds can give much the same products. In a silicate X may have no second Si, so that the reaction there cuts no bridge between two Si. These reactions missed our thin check against measurements: the lowest energies of reaction were about 1.1 eV (530%) too low, the measured ones lay between our lowest and typical ones, and one of three orders was wrong. In small molecules all four functionals put such tops about 0.2 eV (15%) under CCSD(T)'s, so their agreement doesn't bound the error. A typical value is also unsure by about 0.2 eV (11 to 27%), from the choice of bonds. In films with a metal, a harder search moved values by up to 0.4 eV (about half their size), and a large molecule's typical ones by far more."], "members": [{"member": "Si–H", "note": "This is an exchange, so its energy is only that of the film's ending in another form.", "r²SCAN+rVV10": 0.0, "r²SCAN": 0.0, "rev-vdW-DF2": 0.0, "PBE0-D3(BJ)": 0.0}, {"member": "Si–N", "r²SCAN+rVV10": -0.72, "r²SCAN": -0.64, "rev-vdW-DF2": -0.52, "PBE0-D3(BJ)": -0.95}, {"member": "Si–Si", "r²SCAN+rVV10": -1.85, "r²SCAN": -1.75, "rev-vdW-DF2": -1.68, "PBE0-D3(BJ)": -1.8}], "agreement": {"margin": 0.1, "all methods": {"on_each_member's_sign": {"agree": 2, "disagree": 0, "too_close_to_tell": 1}, "on_each_pair's_order": {"agree": 3, "disagree": 0}}, "r²SCAN against r²SCAN+rVV10": {"on_each_member's_sign": {"agree": 2, "disagree": 0, "too_close_to_tell": 1}, "on_each_pair's_order": {"agree": 3, "disagree": 0}, "mean_difference": 0.06, "mean_absolute_difference_as_percent_of_the_mean_size": 7.0, "mean_absolute_difference_in_changes_between_members_as_percent_of_their_mean_size": 5.4}, "rev-vdW-DF2 against r²SCAN+rVV10": {"on_each_member's_sign": {"agree": 2, "disagree": 0, "too_close_to_tell": 1}, "on_each_pair's_order": {"agree": 3, "disagree": 0}, "mean_difference": 0.123, "mean_absolute_difference_as_percent_of_the_mean_size": 14.4, "mean_absolute_difference_in_changes_between_members_as_percent_of_their_mean_size": 10.8}, "PBE0-D3(BJ) against r²SCAN+rVV10": {"on_each_member's_sign": {"agree": 2, "disagree": 0, "too_close_to_tell": 1}, "on_each_pair's_order": {"agree": 3, "disagree": 0}, "mean_difference": -0.06, "mean_absolute_difference_as_percent_of_the_mean_size": 10.9, "mean_absolute_difference_in_changes_between_members_as_percent_of_their_mean_size": 15.1}}}, {"quantity": "a typical top over the free gas, in eV", "methods_and_checks": ["Plane-wave PAW DFT in VASP 6.6.1, at Γ, in periodic amorphous cells with no surface, which a learned potential quenched or annealed and DFT relaxed. The learned potential PET-MAD searched the bonds, and r²SCAN+rVV10 repeated a few. The other methods are single points at its structures. A molecule H–Y splits across a bond M–X, to give M–Y and X–H. It reacts, with no second one to help it, and energies have no zero-point term. A top is a path's highest saddle, and its barrier counts from the lowest minimum found before it, inside the film. A lowest value is among the few bonds that DFT repeated, and a typical one is a mean over about three near the potential's median. Energies over the free gas include the strain of making room in a cell of fixed volume, which a surface would spare, and which can outweigh the bonds' own energies in a dense film or for a large molecule. At a metal, Y usually ends among several cations, of which M is only one and needn't be the nearest, so a film's different bonds can give much the same products. In a silicate X may have no second Si, so that the reaction there cuts no bridge between two Si. These reactions missed our thin check against measurements: the lowest energies of reaction were about 1.1 eV (530%) too low, the measured ones lay between our lowest and typical ones, and one of three orders was wrong. In small molecules all four functionals put such tops about 0.2 eV (15%) under CCSD(T)'s, so their agreement doesn't bound the error. A typical value is also unsure by about 0.2 eV (11 to 27%), from the choice of bonds. In films with a metal, a harder search moved values by up to 0.4 eV (about half their size), and a large molecule's typical ones by far more."], "members": [{"member": "Si–H", "note": "It's over 3 bonds.", "r²SCAN+rVV10": 2.53, "r²SCAN": 2.65, "rev-vdW-DF2": 2.55, "PBE0-D3(BJ)": 2.47}, {"member": "Si–N", "note": "It's over 3 bonds. M and X stay bonded at 1 of them. A doubt at one of them: The path's stretches weren't all joined by saddles' own descents, so it may have a further hump.", "r²SCAN+rVV10": 2.47, "r²SCAN": 2.59, "rev-vdW-DF2": 2.42, "PBE0-D3(BJ)": 2.39}, {"member": "Si–Si", "note": "It's over 3 bonds. A doubt at one of them: The path's stretches weren't all joined by saddles' own descents, so it may have a further hump. A doubt at one of them: The path's stretches weren't all joined by saddles' own descents, so it may have a further hump.", "r²SCAN+rVV10": 2.41, "r²SCAN": 2.52, "rev-vdW-DF2": 2.38, "PBE0-D3(BJ)": 2.39}], "agreement": {"margin": 0.1, "all methods": {"on_each_member's_sign": {"agree": 3, "disagree": 0}, "on_each_pair's_order": {"agree": 0, "disagree": 0, "too_close_to_tell": 3}}, "r²SCAN against r²SCAN+rVV10": {"on_each_member's_sign": {"agree": 3, "disagree": 0}, "on_each_pair's_order": {"agree": 1, "disagree": 0, "too_close_to_tell": 2}, "mean_difference": 0.117, "mean_absolute_difference_as_percent_of_the_mean_size": 4.7, "mean_absolute_difference_in_changes_between_members_as_percent_of_their_mean_size": null}, "rev-vdW-DF2 against r²SCAN+rVV10": {"on_each_member's_sign": {"agree": 3, "disagree": 0}, "on_each_pair's_order": {"agree": 1, "disagree": 0, "too_close_to_tell": 2}, "mean_difference": -0.02, "mean_absolute_difference_as_percent_of_the_mean_size": 1.3, "mean_absolute_difference_in_changes_between_members_as_percent_of_their_mean_size": null}, "PBE0-D3(BJ) against r²SCAN+rVV10": {"on_each_member's_sign": {"agree": 3, "disagree": 0}, "on_each_pair's_order": {"agree": 0, "disagree": 0, "too_close_to_tell": 3}, "mean_difference": -0.0533, "mean_absolute_difference_as_percent_of_the_mean_size": 2.2, "mean_absolute_difference_in_changes_between_members_as_percent_of_their_mean_size": null}}}, {"quantity": "a typical barrier, in eV", "methods_and_checks": ["Plane-wave PAW DFT in VASP 6.6.1, at Γ, in periodic amorphous cells with no surface, which a learned potential quenched or annealed and DFT relaxed. The learned potential PET-MAD searched the bonds, and r²SCAN+rVV10 repeated a few. The other methods are single points at its structures. A molecule H–Y splits across a bond M–X, to give M–Y and X–H. It reacts, with no second one to help it, and energies have no zero-point term. A top is a path's highest saddle, and its barrier counts from the lowest minimum found before it, inside the film. A lowest value is among the few bonds that DFT repeated, and a typical one is a mean over about three near the potential's median. Energies over the free gas include the strain of making room in a cell of fixed volume, which a surface would spare, and which can outweigh the bonds' own energies in a dense film or for a large molecule. At a metal, Y usually ends among several cations, of which M is only one and needn't be the nearest, so a film's different bonds can give much the same products. In a silicate X may have no second Si, so that the reaction there cuts no bridge between two Si. These reactions missed our thin check against measurements: the lowest energies of reaction were about 1.1 eV (530%) too low, the measured ones lay between our lowest and typical ones, and one of three orders was wrong. In small molecules all four functionals put such tops about 0.2 eV (15%) under CCSD(T)'s, so their agreement doesn't bound the error. A typical value is also unsure by about 0.2 eV (11 to 27%), from the choice of bonds. In films with a metal, a harder search moved values by up to 0.4 eV (about half their size), and a large molecule's typical ones by far more."], "members": [{"member": "Si–H", "note": "It's over 3 bonds.", "r²SCAN+rVV10": 2.41, "r²SCAN": 2.41, "rev-vdW-DF2": 2.39, "PBE0-D3(BJ)": 2.44}, {"member": "Si–N", "note": "It's over 3 bonds. M and X stay bonded at 1 of them. A doubt at one of them: The path's stretches weren't all joined by saddles' own descents, so it may have a further hump.", "r²SCAN+rVV10": 2.35, "r²SCAN": 2.35, "rev-vdW-DF2": 2.29, "PBE0-D3(BJ)": 2.34}, {"member": "Si–Si", "note": "It's over 3 bonds. A doubt at one of them: The path's stretches weren't all joined by saddles' own descents, so it may have a further hump. A doubt at one of them: The path's stretches weren't all joined by saddles' own descents, so it may have a further hump.", "r²SCAN+rVV10": 1.91, "r²SCAN": 1.91, "rev-vdW-DF2": 1.89, "PBE0-D3(BJ)": 1.99}], "agreement": {"margin": 0.1, "all methods": {"on_each_member's_sign": {"agree": 3, "disagree": 0}, "on_each_pair's_order": {"agree": 2, "disagree": 0, "too_close_to_tell": 1}}, "r²SCAN against r²SCAN+rVV10": {"on_each_member's_sign": {"agree": 3, "disagree": 0}, "on_each_pair's_order": {"agree": 2, "disagree": 0, "too_close_to_tell": 1}, "mean_difference": 0.0, "mean_absolute_difference_as_percent_of_the_mean_size": 0.0, "mean_absolute_difference_in_changes_between_members_as_percent_of_their_mean_size": 0.0}, "rev-vdW-DF2 against r²SCAN+rVV10": {"on_each_member's_sign": {"agree": 3, "disagree": 0}, "on_each_pair's_order": {"agree": 2, "disagree": 0, "too_close_to_tell": 1}, "mean_difference": -0.0333, "mean_absolute_difference_as_percent_of_the_mean_size": 1.5, "mean_absolute_difference_in_changes_between_members_as_percent_of_their_mean_size": 8.0}, "PBE0-D3(BJ) against r²SCAN+rVV10": {"on_each_member's_sign": {"agree": 3, "disagree": 0}, "on_each_pair's_order": {"agree": 2, "disagree": 0, "too_close_to_tell": 1}, "mean_difference": 0.0333, "mean_absolute_difference_as_percent_of_the_mean_size": 1.8, "mean_absolute_difference_in_changes_between_members_as_percent_of_their_mean_size": 18.0}}}, {"quantity": "a typical energy of reaction, in eV", "methods_and_checks": ["Plane-wave PAW DFT in VASP 6.6.1, at Γ, in periodic amorphous cells with no surface, which a learned potential quenched or annealed and DFT relaxed. The learned potential PET-MAD searched the bonds, and r²SCAN+rVV10 repeated a few. The other methods are single points at its structures. A molecule H–Y splits across a bond M–X, to give M–Y and X–H. It reacts, with no second one to help it, and energies have no zero-point term. A top is a path's highest saddle, and its barrier counts from the lowest minimum found before it, inside the film. A lowest value is among the few bonds that DFT repeated, and a typical one is a mean over about three near the potential's median. Energies over the free gas include the strain of making room in a cell of fixed volume, which a surface would spare, and which can outweigh the bonds' own energies in a dense film or for a large molecule. At a metal, Y usually ends among several cations, of which M is only one and needn't be the nearest, so a film's different bonds can give much the same products. In a silicate X may have no second Si, so that the reaction there cuts no bridge between two Si. These reactions missed our thin check against measurements: the lowest energies of reaction were about 1.1 eV (530%) too low, the measured ones lay between our lowest and typical ones, and one of three orders was wrong. In small molecules all four functionals put such tops about 0.2 eV (15%) under CCSD(T)'s, so their agreement doesn't bound the error. A typical value is also unsure by about 0.2 eV (11 to 27%), from the choice of bonds. In films with a metal, a harder search moved values by up to 0.4 eV (about half their size), and a large molecule's typical ones by far more."], "members": [{"member": "Si–H", "note": "It's over 3 bonds. This is an exchange, so its energy is only that of the film's ending in another form.", "r²SCAN+rVV10": 0.0, "r²SCAN": 0.0, "rev-vdW-DF2": 0.0, "PBE0-D3(BJ)": 0.0}, {"member": "Si–N", "note": "It's over 3 bonds. M and X stay bonded at 1 of them.", "r²SCAN+rVV10": 1.11, "r²SCAN": 1.21, "rev-vdW-DF2": 1.12, "PBE0-D3(BJ)": 0.95}, {"member": "Si–Si", "note": "It's over 3 bonds.", "r²SCAN+rVV10": 0.17, "r²SCAN": 0.25, "rev-vdW-DF2": 0.36, "PBE0-D3(BJ)": 0.02}], "agreement": {"margin": 0.1, "all methods": {"on_each_member's_sign": {"agree": 1, "disagree": 0, "too_close_to_tell": 2}, "on_each_pair's_order": {"agree": 2, "disagree": 0, "too_close_to_tell": 1}}, "r²SCAN against r²SCAN+rVV10": {"on_each_member's_sign": {"agree": 2, "disagree": 0, "too_close_to_tell": 1}, "on_each_pair's_order": {"agree": 3, "disagree": 0}, "mean_difference": 0.06, "mean_absolute_difference_as_percent_of_the_mean_size": 14.1, "mean_absolute_difference_in_changes_between_members_as_percent_of_their_mean_size": 9.0}, "rev-vdW-DF2 against r²SCAN+rVV10": {"on_each_member's_sign": {"agree": 2, "disagree": 0, "too_close_to_tell": 1}, "on_each_pair's_order": {"agree": 3, "disagree": 0}, "mean_difference": 0.0667, "mean_absolute_difference_as_percent_of_the_mean_size": 15.6, "mean_absolute_difference_in_changes_between_members_as_percent_of_their_mean_size": 17.1}, "PBE0-D3(BJ) against r²SCAN+rVV10": {"on_each_member's_sign": {"agree": 1, "disagree": 0, "too_close_to_tell": 2}, "on_each_pair's_order": {"agree": 2, "disagree": 0, "too_close_to_tell": 1}, "mean_difference": -0.103, "mean_absolute_difference_as_percent_of_the_mean_size": 24.2, "mean_absolute_difference_in_changes_between_members_as_percent_of_their_mean_size": 14.4}}}]}